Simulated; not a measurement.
{"formula": "Rb2KCdCl5", "space_group": "Immm", "property": "effective masses", "method": {"name": "r²SCAN+rVV10 without spin–orbit coupling or phonons, as the bare bands' conductivity masses, averaged over each edge's carriers at 300 K", "program": "The DFT code and BoltzTraP2 26.3.1", "known_error": "In our tests against HSE06 with spin–orbit coupling, r²SCAN's mean masses were 8% off for the electrons of 12 semiconductors and 13% off for the holes of nine, which were mostly too light."}, "notes": ["A carrier's mass is the harmonic mean over directions.", "The distance to the next band is the least at one k-point, among the states within 0.1 eV of the edge.", "Coordinates of k are in the reciprocal axes of the conventional cell.", "The remaining notes are on the crystal's structure and ground state.", "The gap of a halide in r²SCAN+rVV10 is typically 25 to 35% too narrow, by our tests."], "values": {"electron_mass_mₑ": 0.5, "electron_masses_by_direction_mₑ": {"along a": 0.42, "along b": 0.51, "along c": 0.6}, "electron_density_of_states_mass_mₑ": 0.49, "effective_density_of_conduction_states_at_300_K_per_cm3": 8.7e+18, "conduction_bottom_at": "Γ", "distance_to_the_next_conduction_band_eV": 1.22, "hole_mass_mₑ": 1.7, "hole_masses_by_direction_mₑ": {"along b": 0.59, "along a": 15, "along c": 24}, "hole_density_of_states_mass_mₑ": 6.5, "effective_density_of_valence_states_at_300_K_per_cm3": 4.1e+20, "valence_top_at": "zone-boundary point k = (0, 0, 1)", "distance_to_the_next_valence_band_eV": 0.1}, "structure": {"cell": {"a": 5.044, "b": 7.334, "c": 15.412}, "sites": [["Rb", "4i", 0, 0, 0.294], ["K", "2b", 0, 0.5, 0.5], ["Cd", "2d", 0.5, 0, 0.5], ["Cl", "2c", 0.5, 0.5, 0], ["Cl", "8l", 0, 0.2474, 0.1219]], "relaxed_in": "r²SCAN+rVV10", "starting_structure": "a calculated one from the Alexandria database"}, "ground_state": {"method": "r²SCAN+rVV10", "program": "dft", "energy_above_hull_meV_per_atom": 68, "magnetic_order": "none"}, "run_times": {"this_property": ["r²SCAN+rVV10 single point with band energies, 2 runs (9 atoms, 45 k-points): 9 s (bands at 1 k-point) and 17 s (bands at 42 k-points) on 4 vCPUs (Intel Xeon).", "r²SCAN+rVV10 single point with band energies, 5 runs (9 atoms, 45 k-points): from 9 s (bands at 79 k-points) to 20 s (bands at 238 k-points) on 16 vCPUs (Intel Xeon), summing to 77 s.", "BoltzTraP2, band interpolation and Boltzmann transport (9 atoms, 5 bands, 576 irreducible k-points): 15 s on 4 vCPUs (AMD EPYC).", "Together these used 23 vCPU-minutes."]}}